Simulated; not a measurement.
{"formula": "Ti2GaN", "space_group": "P6_3/mmc", "property": "Bader charges", "method": {"name": "r²SCAN, with Bader's analysis of the density", "program": "our DFT code", "known_error": "In our tests on over 100 crystals, our DFT code's and VASP's mean charges of an element differed by 0.01 e in the median, and by about 0.3 e at most, in perchlorates, where our DFT code's match a calculation with all the electrons."}, "notes": ["A Bader charge is not an oxidation state: in a salt it's usually smaller, and in an alloy it also counts how the atoms share the space.", "Our own script averages the atoms' charges, and gives any maximum of the density on a bond between two like atoms of a non-metal or metalloid to those atoms.", "Electrons between the atoms, as in an electride, count as an atom's unless the density has a maximum there."], "values": {"mean_charges_e": {"Ti": 1.45, "Ga": -1.0, "N": -1.9}, "mean_basin_volumes_Å3": {"Ti": 9.7, "Ga": 20.8, "N": 11.3}}, "structure": {"cell": {"a": 2.997, "c": 13.263}, "sites": [["Ti", "4f", "1/3", "2/3", 0.5869], ["Ga", "2c", "1/3", "2/3", 0.25], ["N", "2a", 0, 0, 0]], "relaxed_in": "r²SCAN", "starting_structure": "a calculated one from the Materials Project"}, "ground_state": {"method": "r²SCAN", "program": "our DFT code", "energy_above_hull_meV_per_atom": 0, "magnetic_order": "none"}, "run_times": {"this_property": ["Our DFT code, r²SCAN single point with Bader charges (8 atoms, 1,156 k-points): 32 s on 4 vCPUs (Intel Xeon)."]}}